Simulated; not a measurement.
{"formula": "Bi2WO6", "space_group": "Pca2_1", "property": "quasiparticle band gap", "method": {"name": "G₀W₀ from r²SCAN, without phonons or spin–orbit coupling, but for the values that name the coupling", "program": "dft", "known_error": "In our tests on 47 oxides of early transition metals, G₀W₀ from r²SCAN was nearly always too wide: by 0.3 eV on average against ten band gaps, and by 1.2 against 37 edges of absorption. With Ti, V or Cr that is probably partly because our basis is incomplete."}, "notes": ["For the gap with spin–orbit coupling, each band edge is moved as the coupling moves it in r²SCAN.", "Excitons absorb light below this gap: by some tens of meV in a covalent semiconductor, by up to several tenths of an eV in an oxide, and by 1 to 4 eV where molecular ions or separate groups, such as NO₂⁻ or VO₄³⁻, hold them.", "The DFT code gives the quasiparticle levels, and our own scripts extrapolate them in plane waves and k-points and interpolate them onto a denser mesh of k-points.", "Coordinates of k are in the reciprocal axes of the conventional cell."], "caution": "Some of these results are doubtful; see the notes after them.", "structure": {"cell": {"a": 5.48, "b": 16.569, "c": 5.5}, "sites": [["Bi", "4a", 0.0228, 0.0768, 0], ["Bi", "4a", 0.0242, 0.5768, 0.4917], ["W", "4a", -0.0042, 0.7503, 0.0297], ["O", "4a", 0.0701, 0.1422, 0.6092], ["O", "4a", 0.0755, 0.643, 0.0977], ["O", "4a", 0.2149, 0.7694, 0.7952], ["O", "4a", 0.2283, 0.2688, 0.8498], ["O", "4a", 0.2356, 1.0003, 0.2863], ["O", "4a", 0.2352, 0.5005, 0.7766]], "relaxed_in": "r²SCAN", "starting_structure": "a measured one from the Crystallography Open Database"}, "values": {"band_gap_eV": 3.73, "gap_type": "direct, or nearly so", "valence_top_at": "Γ", "conduction_bottom_at": "Γ", "least_direct_gap_eV": 3.73, "numerical_error_eV": 0.06, "quasiparticle_weight_at_valence_top": 0.76, "quasiparticle_weight_at_conduction_bottom": 0.79, "gap_between_the_same_states_in_r²SCAN_eV": 2.57, "gap_between_the_same_states_with_bare_exchange_eV": 11.3, "band_gap_with_spin_orbit_eV": 3.66, "gap_type_with_spin_orbit": "indirect, but nearly direct", "conduction_bottom_with_spin_orbit_at": "near k = (0.16, 0.04, 0)", "least_direct_gap_with_spin_orbit_eV": 3.68}, "ground_state": {"method": "r²SCAN", "program": "dft", "energy_above_hull_meV_per_atom": 0, "band_gap_eV": 2.57, "band_gap_with_spin_orbit_eV": 2.54, "magnetic_order": "none"}, "notes_on_the_results": {"notes": ["Other k-points, in another valley or along a flat band, lie so near an edge in energy that whether the gap is direct is too close to tell. Taken at face value, the conduction band is 0.04 eV higher at a point near k = (0.17, 0.5, 0) than at Γ.", "On 12 k-points, with the screening and the empty bands cut off at 100 eV, G₀W₀'s gap is an unconverged 3.58 eV. Extrapolating the mesh, from 4 and 12 points, changes that by +0.01 eV. Extrapolating the basis, by runs with harder PAW files and cutoffs of up to 260 eV on a coarser mesh, and by a remainder that is fitted to higher cutoffs in small cells, changes it by +0.14 eV. The numerical error is about ±0.06 eV, mostly from the basis."]}, "run_times": {"this_property": ["G₀W₀@r²SCAN quasiparticle energies with their ground state, 3 runs (36 atoms): from 50 s (2 k-points, 1,294 bands, 100 eV screening cutoff) to 3.2 min (4 k-points, 1,294 bands, 100 eV screening cutoff) on 4 vCPUs (AMD EPYC), summing to 5.7 min.", "G₀W₀@r²SCAN quasiparticle energies with their ground state, 2 runs (36 atoms): 92 s (2 k-points, 2,623 bands, 165 eV screening cutoff) and 2.6 min (12 k-points, 1,294 bands, 100 eV screening cutoff) on 16 vCPUs (AMD EPYC).", "G₀W₀@r²SCAN quasiparticle energies with their ground state (36 atoms, 2 k-points, 4,974 bands, 260 eV screening cutoff): 2.7 min on 60 vCPUs (AMD EPYC).", "r²SCAN single point with band energies, 2 runs (36 atoms, 18 k-points): 27 s (bands at 5 k-points) and 29 s (bands at 3 k-points) on 4 vCPUs (AMD EPYC).", "r²SCAN+SOC single point with band energies (36 atoms, 18 k-points, with a search for the band edges over many further k-points): 3.4 min on 16 vCPUs (Intel Xeon).", "Together these used 5.2 vCPU-hours."]}}